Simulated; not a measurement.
{"material": "amorphous Hf₀.₅Sc₀.₅O₁.₀₇N₀.₄₆ on GaN", "family": "amorphous insulators on GaN and silicon carbide", "design": {"channel": "GaN", "host": "Sc", "guest": "Hf", "share": 0.5, "nitrogen": 0.3}, "what": "band alignment of amorphous Hf₀.₅Sc₀.₅O₁.₀₇N₀.₄₆ on GaN(0001)", "method": "The line-up is the mean of 10 stacks in r²SCAN, and the insulator's edges are the median of 6 vibrating cells in dielectric-dependent PBE0. All were quenched with the learned potential PET-MAD. The channel's edges are HSE06's, with spin–orbit coupling. The code is our DFT code, but for the channel's lattice and spin–orbit shift and the permittivity, which are VASP's. The interfaces are abrupt, with no interlayer. A stack has a gap if r²SCAN gives it over 0.3 eV at its one k-point. The others are averaged in, and the barriers are unsound if they are the majority. The optical permittivity is from r²SCAN in VASP.", "check_against_measurements": {"summary": "Barriers for holes were compared with 18 photoemission values from three groups, mostly of simple oxides on GaN. A change of insulator within one group's values was 0.63 eV off, against 1.03 eV for predicting no change, but among the metal oxides alone it was hardly better than predicting no change. Barriers for electrons failed the same check (1.6 eV off, no better than no change), and oxynitrides, the interface's own dipole and the other properties are unchecked.", "properties": {"barrier for holes": {"bar": "missed, with an error in a change of 0.63 eV, where 0.5 was allowed and predicting no change gives 1.03", "least_change_taken_as_resolved": "0.65 eV"}}, "failed": {"barrier for electrons": "an error in a change of 1.63 eV, against a bar of 0.50 and 1.60 for predicting no change"}}, "known_limit": "Against 12 measured cases on GaN and SiC, ten of this method's conduction edges were within about 0.8 eV, as often high as low. MgO's was about 3 eV too low, and that of an oxide of Al and Ti 1.5 eV too high. So a change in the barrier for electrons between insulators was no better than predicting none.", "caveats": ["By our own rule, a cell is partly crystallised if its cations' strongest Bragg peak is over half a perfect crystal's. Glassy ones have 0.15 to 0.4 of it, and some lie between.", "The hybrid's gaps of these glasses can miss those of real films by about 2 eV either way. Silica's is 9.9 eV against a measured 8.9 (Afanas'ev and Stesmans, 2000), and MgO's barriers on GaN are 2.3 eV for holes and 0.1 for electrons, against a measured 1.2 and 2.8 (Supardan and colleagues, 2019)."], "against_photoemission": "This very pair wasn't compared. In the check's HfO₂ on GaN, the barrier for holes is 0.31 eV above the median of 2 series of measurements (whose values span 1.3 eV). Nitrogen moves the valence edge, and this design may miss by another amount.", "percent_of_stacks_with_a_gap": 100.0, "channel_gap_ev": 3.154, "values": {"electron_barrier_ev": 1.235, "hole_barrier_ev": -0.235, "insulator_gap_ev": 4.153, "density_g_cm3": 6.903, "optical_permittivity": 5.098}, "standard_errors_of_sampling": {"electron_barrier_ev": 0.097, "hole_barrier_ev": 0.112, "insulator_gap_ev": 0.068, "density_g_cm3": 0.071, "optical_permittivity": 0.077}, "partly_crystallised_but_counted_with_the_rest": {"stacks": "1 of 10", "cells_of_the_glass": "0 of 6"}, "definitions": "The barrier for holes is the channel's valence edge less the insulator's, and that for electrons is the insulator's conduction edge less the channel's. By our own rule, the glass's valence edge passes over one filled level for every 20 anions, which in oxides usually puts it 0.2 to 0.7 eV under the highest, and with nitrogen can put it further. Its conduction edge passes over up to as many empty levels that are spread over fewer than ten atoms.", "run_times": ["r²SCAN and HSE06 on the channel's crystal in our DFT code (4 atoms): 11 s on 16 vCPUs (Intel Xeon).", "melt, quench and vibrations of the glass with PET-MAD, 6 runs (106 atoms): 1,974 to 2,204 s each on 4 vCPUs (AMD EPYC).", "r²SCAN relaxation of the glass in our DFT code, 6 runs (106 atoms): 288 to 618 s each on 16 vCPUs (Intel Xeon).", "levels of the glass in our DFT code, once with HSE06 and twice with dielectric-dependent PBE0, 6 runs (106 atoms): 526 to 1,512 s each on 16 vCPUs (Intel Xeon).", "melt and quench of the insulator on the channel with PET-MAD, 10 runs (287 atoms): 548 to 1,653 s each on 16 vCPUs (AMD EPYC, Intel Xeon).", "r²SCAN relaxation of the stack in our DFT code, 10 runs (377 atoms): 414 to 1,389 s each on 16 vCPUs (Intel Xeon)."]}